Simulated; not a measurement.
{"formula": "CaZn3O4", "space_group": "Cm", "property": "point defect", "of": {"defect": "F on O's site", "site": ["O", "2a", 0.5742, 0, 0.2545]}, "method": {"name": "r²SCAN supercell at one k-point, searched from several starting structures in PBEsol, corrected for its size, and set against HSE06's band edges", "program": "VASP 6.6.1, with our DFT code for the band edges and the permittivity, and pydefect 0.10.1 for the correction"}, "notes": ["The remaining notes are on the crystal's structure and ground state.", "The gap of an oxide of Zn, Cd, In or tetravalent Sn in r²SCAN is often half the real one."], "caution": "Some of these results are doubtful; see the notes after them.", "structure": {"cell": {"a": 12.103, "b": 3.374, "c": 5.784, "beta": 117.89}, "sites": [["Ca", "2a", 0, 0, 0], ["Zn", "2a", 0.2402, 0, 0.8913], ["Zn", "2a", 0.5006, 0, 0.4877], ["Zn", "2a", 0.7557, 0, 0.4133], ["O", "2a", 0.0552, 0, 0.6887], ["O", "2a", 0.3087, 0, 0.2922], ["O", "2a", 0.5742, 0, 0.2545], ["O", "2a", 0.7935, 0, 0.7895]], "relaxed_in": "r²SCAN", "starting_structure": "a calculated one from the Alexandria database"}, "values": {"host_band_gap_eV": 3.02, "stable_charges": [1, 0], "transition_levels": [{"charges": "+1/0", "above_valence_band_eV": 2.98, "below_conduction_band_eV": 0.04, "kind": "shallow donor"}], "formation_energy_with_fermi_level_at_valence_band_top_eV": {"+1": -2.02, "0": 0.96}, "formation_energy_with_fermi_level_in_mid_gap_eV": -0.51, "growth_for_these_energies": {"favours_the_defect": "most", "chemical_potentials_from_elements_at_0_K_eV": {"F": -4.79, "O": -3.27}, "in_equilibrium_with": ["the phases into which the crystal would decompose, in its place", "elemental Zn", "solid CaO from the Materials Project", "solid ZnO from the Materials Project", "solid CaF₂ from the Materials Project"]}}, "ground_state": {"method": "r²SCAN", "program": "our DFT code", "energy_above_hull_meV_per_atom": 100, "magnetic_order": "none"}, "notes_on_the_results": {"notes": ["Charges from +1 to −1 were calculated, in a supercell of 72 atoms whose images lie 10.1 Å apart. There, at one mean-value k-point, away from Γ, VASP relaxed ten defect structures with PBEsol, and then, with r²SCAN, the best at each charge that the defect held. A relaxation stops, often at its first step in the second functional, once it is predicted to gain under 4 meV more in the first or 8 meV in the second, and that gain is counted. One that runs out of steps may have up to 50 meV left. The size correction (after Kumagai and Oba) uses a static permittivity of 8.8 to 9.5 by axis. Of three sites it is on the one that is lowest at a charge of +1, by 0.18 and 0.23 eV in PBEsol. Its other charges were started only there, and on another site its levels may differ. Of the four sites that O has, only three were calculated.", "Aligned by the mean electrostatic potential, HSE06's valence-band top lies 0.85 eV below r²SCAN's, and its conduction-band bottom 0.36 eV above r²SCAN's, whose gap is 1.81 eV with the supercell's settings. Unless it is said below, a deep level stays put while those edges move, so its depth changes by that edge's shift.", "The level (+1/0) is shallow: no deeper state of its electron was found by a search that began in PBEsol, and a hydrogen-like model with a calculated band mass of 0.26 free-electron masses binds it by roughly 0.043 eV.", "At a charge of +1, it has 2 Zn at 2.15 to 2.21 Å and 2 Ca at 2.19 Å, where O had 2 Zn at 1.94 Å and 2 Ca at 2.14 Å.", "These energies put the crystal 100 meV per atom above its competing phases of other formulas, so it is taken as level with them, which narrows the chemical potentials' range or fixes them.", "At a charge of −1 the extra electrons spread widely from each of the search's usual starting structures that settled in PBEsol, whose conduction band lies too low. So three distorted starting structures were relaxed again at a k-point where that band lies 0.95 eV higher. None gave a settled structure with those electrons localised in the gap. A DX centre isn't ruled out.", "F₂ and O₂ are taken as no richer than at 1000 K and 1 bar, and all else is at 0 K. With the Fermi level less than 2.02 eV above the valence-band top its energy is below zero, so it would form until it had pushed the Fermi level back. No growth is in equilibrium with so unstable a crystal. Its own atoms' chemical potentials are on average 0.10 eV higher than those that are used, and one element's may be many times that, which would shift the formation energies, but not the levels.", "Only the nearest neighbours are listed, so longer bonds may be left out. HSE06 often makes so wide a gap too narrow, by a few tenths of an eV or, in the widest, by over 2 eV, so levels may lie further from one edge or both than is given, and one just inside the true gap may be missed. The edges' error also passes into the formation energies of charged states, and of those with a shallow or localised carrier.", "The remaining notes are on the crystal's structure and ground state.", "Learned potentials relaxed some other structures of this formula and put them higher, and DFT didn't calculate them, so one may still be lower."], "on_the_method": {"known_error": "Twenty donors' levels were 0.15 eV from measured ones on average, but the seven deeper than 0.1 eV were 0.4 off and the worst 1.4; formation energies were 0.5 eV off for Schottky and Frenkel pairs, nearly all in halides, and a like calculation of neutral oxygen vacancies was 0.8 eV off."}}, "run_times": {"this_property": ["Our DFT code, r²SCAN single point (8 atoms, 96 k-points): 8 s on 4 vCPUs (AMD EPYC).", "Our DFT code, HSE06 single point with band energies (8 atoms, 108 k-points, bands at 1 k-point): 39 s on 16 vCPUs (AMD EPYC).", "Our DFT code, r²SCAN single point with band energies (8 atoms, 225 k-points, bands at 4 k-points): 11 s on 4 vCPUs (AMD EPYC).", "Our DFT code, r²SCAN DFPT Γ-point phonons, permittivity and Born charges with their ground state (8 atoms, 135 k-points, further k-points of its own for the field's response): 37 s on 16 vCPUs (AMD EPYC).", "pydefect, finite-size charge corrections, 9 runs: 2 s each on 4 vCPUs (Intel Xeon), summing to 18 s.", "Its runs, timed or not, include those on the perfect crystal, and any on an element, but not those behind its hull of competing phases."]}}